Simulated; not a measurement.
{"property": "core-level binding energies and their shifts (XPS)", "surface": "bare NiAl(110)", "species": "TiF4 (titanium tetrafluoride), adsorbed whole. Its Ti is bonded to 1 Ni of the surface; 3 of its F are each bonded to 1 Al of the surface.", "structure_from": "r²SCAN+rVV10 in our DFT code relaxed it, after a search with a learned potential. It's the lowest structure found in which the adsorbate stays whole, and its reactions, which may lead lower, weren't searched for. In that functional it lies at -1.52 eV from the clean slab and the free adsorbate.", "series": ["Core levels after adsorption of compounds of Ti on bare NiAl(110), changing the ligands", "Core levels after adsorption of the compounds MF4 on bare NiAl(110), changing the central atom M", "Core levels after adsorption of TiF4 on bare silicides and aluminides, changing the compound"], "slab": "The slab was cut from the bulk crystal, with 4 atomic layers. The lowest 2 are held at the bulk's places. Here its cell has 32 Ni, 32 Al, Ti and 4 F in all, on 0.92 nm², which makes 1.08 of the added species per nm².", "definition": "A binding energy is the energy that takes one electron out of that atom's core shell, with the other electrons relaxed and the nuclei held, as in the main line of an X-ray photoelectron spectrum (XPS). It counts from the Fermi level. For a shift from a gas, the clean face's work function is added. A shift is this line less the other, so that a positive one is a higher binding energy. Its initial-state part is the change in the depth of the shell's Kohn–Sham level without a hole, and its final-state part is the rest, which is negative where the hole is better screened. Satellites, multiplets and vibrations are left out.", "method": "Plane-wave PAW DFT in VASP 6.6.1, in r²SCAN, RPBE and PBEsol, all on that one structure, with a cutoff of 450 eV, real-space projectors, Gaussian smearing of 0.15 eV, a Γ-centred 3×3 mesh, and the Coulomb kernel cut off across the vacuum. The PAW files are Ni, Al_GW, Ti_sv and F. Each energy is the difference of two self-consistent total energies, with and without the hole (ΔSCF). The hole is spherical and has no spin, and the rest of the core is frozen. The runs have no spin. The electron goes to the Fermi level. Our own classical correction, for a charge and its mirror image with the calculated dipole, takes out the repulsion of the hole's periodic images. Charges are Bader's, from critic2, and count the hole's own. They're only a rough guide to a shift, since a hole makes its atom's basin swell, and the border between two atoms of one element moves easily. So a species' gain of Bader electrons overstates what the hole draws from the slab, most of all where its atom is bonded to the surface. A bond here is a distance within about 0.4 Å of the sum of two covalent radii.", "scale": "The calculation gives only differences, so each functional is made to match one measured line of each element, which no shift depends on: Ti 2p3/2 at 453.8 eV from the Fermi level in titanium (as given by the X-Ray Data Booklet); F 1s at 694.31 eV in HF gas (as given by Beach, 1985); Ni 2p3/2 at 852.8 eV from the Fermi level in NiAl (as given by Hsu et al., 1988); Al 2p3/2 at 72.7 eV from the Fermi level in aluminium (as given by Preobrajenski et al., 2021).", "known_errors": "Our lab check was on faces of metals, clean and with atoms or small molecules. r²SCAN missed 19 measured shifts of the substrate's own top atoms by 0.07 eV on average, or 20% of their mean size (RPBE by 0.06 eV and PBEsol by 0.06 eV), and by 0.1 at most, and had the right sign in 15 of the 15 of 0.2 eV or more. It missed 34 binding energies by 0.20 eV on average, or 0.05% (RPBE by 0.26 eV and PBEsol by 0.27 eV), and by 0.7 at most. In a change of those from one species or surface to another it missed by 0.29 eV, or 23% of the changes' mean size. That met our own marks. It had no case like this one, with such a species on this sort of substrate, so these values' errors may be larger. A transition metal's own line in a compound is less sure: r²SCAN missed 6 measured shifts of Ti, Cr, Fe and Co between gases by 0.45 eV on average, or 18% (HSE06 by 0.30 eV). The scale of Ti and Al is set in a metallic crystal, and carries over to other materials less well. On such scales r²SCAN's binding energies of gases were off from measurements by -0.1 to +0.1 eV for Sn, -1.2 to -0.3 eV for Ti, -1.1 to -0.3 eV for Cr, +0.3 to +0.4 eV for Fe and +0.2 to +0.9 eV for Co (at most 0.3%), and no other element was tested. A distance between such a line and another element's has that error too, and shifts between like compounds should be surer. On the molecules by which we chose the PAW files, r²SCAN's shifts differed on average from those of all-electron PySCF, whose whole core relaxes, by 0.09 eV for Ti (3%; 3 molecules; 0.10 eV in the final-state part alone), 0.03 eV for F (3%; 8 molecules; 0.01 eV in the final-state part alone), 0.08 eV for Ni (8%; 3 molecules; 0.23 eV in the final-state part alone) and 0.15 eV for Al (6%; 6 molecules; 0.09 eV in the final-state part alone). In tests on Al, Cu or Ru, a line moved by 0.02 eV on average and 0.07 at most with the holes twice as far apart, at the same coverage (6 holes, in PBEsol); by 0.01 eV on average and 0.02 at most with a finer k-mesh (6 holes, in PBEsol); by 0.04 eV on average and 0.14 at most with a cutoff of 600 eV and exact projectors (6 holes, in r²SCAN). At the top of a tall species the holes' distance moved one by 0.11 eV. No thicker slab of a metal was tested. No shift of a surface species from a free molecule was checked against measurements, and such a one also has the error of the face's vacuum level. The lines are for this coverage, and include the field of the species in the other cells. In three PBEsol tests outside metals, a quarter of the coverage moved a line by 0.14 to 0.37 eV, or 14 to 27% of the species' change to the vacuum level. A line also depends on its structure: bonds 0.02 Å shorter moved one molecule's Hf 4f by 0.22 eV.", "substrate": {"about": "Its own lines are of a hole in a supercell of 128 atoms of the bulk crystal, at the slab's calculated lattice. The scales' crystals have lattices of their own, so even a pure metal's line can differ a little from the one that sets its scale.", "binding_energy_eV": {"Ni 2p3/2": {"r²SCAN": 852.87, "RPBE": 852.87, "PBEsol": 852.87}, "Al 2p3/2": {"r²SCAN": 72.42, "RPBE": 72.48, "PBEsol": 72.46}}, "clean_face's_work_function_eV": {"r²SCAN": 4.83, "RPBE": 4.62, "PBEsol": 4.81}, "work_function_with_the_species_in_r²SCAN_eV": 4.99}, "lines": [{"line": "Ti 2p3/2", "atom": "Ti1", "which_is": "Ti in TiF4, bonded to 4 F, and to Ni of the surface", "atoms_like_it_with_itself": 1, "bond_lengths_ang": {"F": [1.77, 1.95, 1.98, 2.0], "surface Ni": [2.24]}, "height_over_the_clean_face's_outermost_heavy_atom_ang": 2.0, "doubt": "So cases with and without spin compare poorly.", "binding_energy_eV": {"RPBE": 455.67, "PBEsol": 455.66}, "shifts": [{"from": "free TiF4's Ti bonded to 4 F", "eV": {"RPBE": -6.63, "PBEsol": -6.47}, "initial-state_part_in_r²SCAN_eV": -1.14, "final-state_part_in_r²SCAN_eV": -5.62}], "in_r²SCAN": {"bader_charge_without_and_with_the_hole_e": [1.99, 1.63], "species'_gain_of_bader_electrons_with_the_hole": 1.26, "correction_for_the_hole's_images_already_included_eV": 0.0}}, {"line": "F 1s", "atom": "F2", "which_is": "F in TiF4, bonded to Ti, and to Al of the surface", "atoms_like_it_with_itself": 3, "bond_lengths_ang": {"Ti": [1.98], "surface Al": [1.88]}, "height_over_the_clean_face's_outermost_heavy_atom_ang": 2.0, "binding_energy_eV": {"r²SCAN": 685.18, "RPBE": 685.06, "PBEsol": 685.17}, "shifts": [{"from": "free TiF4's F bonded to Ti", "eV": {"r²SCAN": -2.82, "RPBE": -2.95, "PBEsol": -2.83}, "initial-state_part_in_r²SCAN_eV": -0.15, "final-state_part_in_r²SCAN_eV": -2.67}], "in_r²SCAN": {"bader_charge_without_and_with_the_hole_e": [-0.84, -0.1], "species'_gain_of_bader_electrons_with_the_hole": 0.48, "range_of_the_like_atoms'_initial-state_shifts_from_this_one_eV": [-0.11, 0.19], "correction_for_the_hole's_images_already_included_eV": -0.02}}, {"line": "F 1s", "atom": "F3", "which_is": "F in TiF4, bonded to Ti", "atoms_like_it_with_itself": 1, "bond_lengths_ang": {"Ti": [1.77]}, "height_over_the_clean_face's_outermost_heavy_atom_ang": 2.9, "binding_energy_eV": {"r²SCAN": 684.26, "RPBE": 684.22, "PBEsol": 684.3}, "shifts": [{"from": "free TiF4's F bonded to Ti", "eV": {"r²SCAN": -3.74, "RPBE": -3.78, "PBEsol": -3.7}, "initial-state_part_in_r²SCAN_eV": -0.87, "final-state_part_in_r²SCAN_eV": -2.87}], "in_r²SCAN": {"bader_charge_without_and_with_the_hole_e": [-0.64, 0.01], "species'_gain_of_bader_electrons_with_the_hole": 0.66, "correction_for_the_hole's_images_already_included_eV": -0.06}}, {"line": "Ni 2p3/2", "atom": "Ni4", "which_is": "surface Ni bonded to 6 Al and 3 Ni, and to Ti of the species", "atoms_like_it_with_itself": 1, "bond_lengths_ang": {"Al": [2.34, 2.4, 2.44, 2.54, 2.55, 2.63], "Ni": [2.7, 2.71, 2.77], "species Ti": [2.24]}, "height_over_the_clean_face's_outermost_heavy_atom_ang": -0.2, "binding_energy_eV": {"r²SCAN": 853.51, "RPBE": 853.43, "PBEsol": 853.41}, "shifts": [{"from": "the substrate's own line", "eV": {"r²SCAN": 0.63, "RPBE": 0.56, "PBEsol": 0.54}, "initial-state_part_in_r²SCAN_eV": 0.62, "final-state_part_in_r²SCAN_eV": 0.01}], "in_r²SCAN": {"bader_charge_without_and_with_the_hole_e": [-2.08, -1.44], "correction_for_the_hole's_images_already_included_eV": 0.0}}, {"line": "Al 2p3/2", "atom": "Al5", "which_is": "surface Al bonded to 6 Ni and 4 Al, and to F of the species", "atoms_like_it_with_itself": 1, "bond_lengths_ang": {"Ni": [2.46, 2.51, 2.55, 2.62, 2.63, 2.64], "Al": [2.86, 2.94, 3.0, 3.01], "species F": [1.9]}, "height_over_the_clean_face's_outermost_heavy_atom_ang": 0.1, "binding_energy_eV": {"r²SCAN": 72.99, "RPBE": 73.02, "PBEsol": 73.0}, "shifts": [{"from": "the substrate's own line", "eV": {"r²SCAN": 0.57, "RPBE": 0.54, "PBEsol": 0.54}, "initial-state_part_in_r²SCAN_eV": 0.63, "final-state_part_in_r²SCAN_eV": -0.06}], "in_r²SCAN": {"bader_charge_without_and_with_the_hole_e": [1.77, 0.39], "correction_for_the_hole's_images_already_included_eV": 0.0}}, {"line": "Al 2p3/2", "atom": "Al6", "which_is": "surface Al bonded to 6 Ni and 2 Al, and to F of the species", "atoms_like_it_with_itself": 2, "bond_lengths_ang": {"Ni": [2.49, 2.5, 2.55, 2.55, 2.66, 2.68], "Al": [2.84, 2.94], "species F": [1.84]}, "height_over_the_clean_face's_outermost_heavy_atom_ang": 0.2, "binding_energy_eV": {"r²SCAN": 73.0, "RPBE": 73.02, "PBEsol": 73.0}, "shifts": [{"from": "the substrate's own line", "eV": {"r²SCAN": 0.57, "RPBE": 0.55, "PBEsol": 0.54}, "initial-state_part_in_r²SCAN_eV": 0.59, "final-state_part_in_r²SCAN_eV": -0.02}], "in_r²SCAN": {"bader_charge_without_and_with_the_hole_e": [1.81, 0.46], "range_of_the_like_atoms'_initial-state_shifts_from_this_one_eV": [0.0, 0.13], "correction_for_the_hole's_images_already_included_eV": 0.0}}], "agreement_of_the_functionals": {"shifts_whose_sign_they_agree_on": 6, "shifts_whose_sign_they_disagree_on": 0, "their_mean_span": "0.11 eV, or 4% of the shifts' mean size"}, "clean_face's_top_atoms'_binding_energies_in_r²SCAN_eV": ["Al bonded to 6 Ni and 4 Al, 0.0 Å deep: 72.25", "Ni bonded to 6 Al and 4 Ni, 0.2 Å deep: 852.50", "Al bonded to 8 Ni and 6 Al, 2.1 Å deep: 72.27", "Ni bonded to 8 Al and 6 Ni, 2.1 Å deep: 852.83"], "structure": {"about": "In Å, with z along the outward normal. The atoms with lines are numbered, and the rest of the species and the slab's nearest atoms follow.", "cell_ang": [[11.43, 0.0, 0.0], [-5.715, 8.082, 0.0], [0.0, 0.0, 20.0]], "atoms": ["Ti1 0.00 0.00 0.00", "F2 1.31 1.49 0.04", "F3 -1.16 0.94 0.95", "Ni4 -0.14 0.16 -2.23", "Al5 1.44 -1.90 -1.84", "Al6 -1.50 -1.95 -1.76", "F 1.37 -1.39 -0.01", "F -1.20 -1.60 0.02", "Al 1.40 2.11 -1.73", "Al -1.51 0.12 -4.13", "Al 1.41 0.11 -4.06", "Al -1.49 2.18 -2.00", "Ni 2.82 -3.91 -2.19", "Ni -2.92 -3.95 -2.17", "Ni -0.01 -3.91 -2.20", "Ni -2.92 0.12 -2.21", "Ni 2.94 0.13 -2.24", "Ni 2.82 -1.90 -4.06", "Ni -0.06 -1.88 -4.00", "Ni -2.88 -1.91 -4.06", "Ni -0.02 2.12 -4.07", "Al -4.33 -1.91 -1.96", "Al 4.29 -1.92 -1.98", "Al 1.39 -3.91 -4.09", "Al -1.47 -3.92 -4.07"]}, "run_times": ["the ground state of a slab in VASP, in PBEsol and then RPBE and then r²SCAN (69 atoms): 679 s on 16 vCPUs (AMD EPYC).", "a core hole of a slab in VASP, in PBEsol and then RPBE and then r²SCAN, 6 runs (69 atoms): 1,185 to 2,088 s each on 16 vCPUs (AMD EPYC, Intel Xeon)."]}